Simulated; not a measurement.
{"formula": "Ba9Nb10O30", "space_group": "P-1", "property": "surface energy and work function", "of": {"face": "(1 0 0)", "terminations": ["half a plane of O, with BaNb2O2 at 0.84 Å beneath it as cut", "half a plane of O, with Ba2Nb2O2 at 0.82 Å, 4 O at 1.68 Å, Ba2Nb2O2 at 2.48 Å, 4 O at 3.33 Å, Ba2Nb2O2 at 4.17 Å, 4 O at 4.97 Å and Ba2Nb2O2 at 5.83 Å beneath it as cut"]}, "method": {"name": "r²SCAN on a slab", "program": "dft", "known_error": "In our r²SCAN tests, work functions were 0.2 eV too low on average and up to 0.7 (37 faces of 16 crystals), and five elements' mean surface energies within 21% of measurement; compounds' are untested."}, "notes": ["Those differ slightly, which adds to the error of any difference between the runs, and can by itself fail a check.", "The surface stress is rough: in our test on one face of a metal, it went from 0.8 to 1.9 N/m with the mesh and the thickness.", "The cut leaves half of one plane on each side, and a face that ends in a whole plane can have very different values.", "The cut breaks 19.6 Ba–O (2.85 to 2.89 Å) and 9.8 Nb–O (2.01 to 2.06 Å) bonds per nm², for the two new faces together.", "The slab's two sides differ, so its energy and stress are their means, and any pair of numbers is in the order of the terminations.", "The slab is bare and stoichiometric. A learned potential (PET-OMat) chose its cut and starting positions, from which r²SCAN relaxed it, with its middle held. A reconstruction may have been missed, and no other thickness was tried."], "caution": "Some of these results are doubtful; see the notes after them.", "values": {"mean_surface_energy_J_per_m2": 1.41, "work_function_eV": [3.53, 2.59], "mean_tensile_surface_stress_averaged_over_directions_N_per_m": -0.7, "outer_atoms_move_out_from_slab_middle_A": [{"O": {"least": 0.42, "greatest": 0.69}}, {"O": 0.45}]}, "structure": {"cell": {"a": 9.123, "b": 9.121, "c": 9.128, "alpha": 101.53, "beta": 113.55, "gamma": 90.03}, "sites": [["Ba", "1a", 0, 0, 0], ["Ba", "2i", 0.1978, 0.1052, 0.5001], ["Ba", "2i", 0.1984, 0.5984, 0.9946], ["Ba", "2i", 0.395, 0.6976, 0.4994], ["Ba", "2i", 0.3989, 0.1999, 0.0001], ["Nb", "2i", 0.0003, 0.2527, 0.7474], ["Nb", "2i", 0.1968, 0.8457, 0.746], ["Nb", "2i", 0.1979, 0.3526, 0.2529], ["Nb", "2i", 0.396, 0.4511, 0.7472], ["Nb", "2i", 0.4, 0.9497, 0.2499], ["O", "1e", 0.5, 0.5, 0], ["O", "1f", 0.5, 0, 0.5], ["O", "2i", 0.0005, 0.2466, 0.247], ["O", "2i", 0.0999, 0.0498, 0.7498], ["O", "2i", 0.1, 0.3003, 0.0001], ["O", "2i", 0.1011, 0.8047, 0.4997], ["O", "2i", 0.1016, 0.5511, 0.2462], ["O", "2i", 0.2, 0.8503, 0.25], ["O", "2i", 0.2033, 0.3477, 0.7536], ["O", "2i", 0.3004, 0.15, 0.2502], ["O", "2i", 0.2997, 0.8996, 0.9998], ["O", "2i", 0.3052, 0.3991, 0.5], ["O", "2i", 0.3045, 0.6526, 0.7532], ["O", "2i", 0.3999, 0.45, 0.2498], ["O", "2i", 0.3998, 0.9503, 0.7496], ["O", "2i", 0.4998, 0.7501, 0.2501]], "relaxed_in": "r²SCAN", "starting_structure": "a calculated one from the Materials Project", "slab": {"atoms": 98, "thickness_A": 16.7, "surface_cell": {"a": 9.13, "b": 9.12, "gamma": 78.5}}}, "ground_state": {"method": "r²SCAN", "program": "dft", "energy_above_hull_meV_per_atom": 0, "magnetic_order": "none"}, "notes_on_the_results": {"notes": ["Relaxing moves O atoms by up to 1.9 Å, so the values are of a face that has rearranged, and may no longer end as it was cut.", "Another cut of this face gives 1.39 J/m², as the mean of its two sides."]}, "run_times": {"this_property": ["The learned potential PET-OMat, first guess at the structure, which DFT may not use (49 atoms): 7 s on 4 vCPUs (Intel Xeon).", "The learned potential PET-OMat, screening and relaxations of candidate slabs, 4 runs: from 81 s (at most 112 atoms, 1 face) to 7.5 min (at most 112 atoms, 10 faces) on 16 vCPUs, summing to 16 min.", "r²SCAN relaxation in a fixed cell (98 atoms, 16 k-points, cell with vacuum, 5 steps): 22 min on 16 vCPUs (AMD EPYC).", "r²SCAN single point (98 atoms, 36 k-points, cell with vacuum): 30 s on one H100 GPU.", "r²SCAN single point (49 atoms, 288 k-points): 6 s on one H100 GPU.", "r²SCAN single point, 2 runs: 1.9 min (49 atoms, 288 k-points) and 4.7 min (98 atoms, 36 k-points, cell with vacuum) on 16 vCPUs (AMD EPYC).", "r²SCAN relaxation in a fixed cell, 3 runs (98 atoms, 16 k-points, cell with vacuum): from 3.9 min (7 steps) to 5.3 min (10 steps) on 16 vCPUs (AMD EPYC), summing to 14 min.", "r²SCAN single point, 4 runs: from 2.0 min (49 atoms, 288 k-points) to 5.3 min (98 atoms, 36 k-points, cell with vacuum) on 16 vCPUs, summing to 16 min.", "r²SCAN relaxation in a fixed cell (98 atoms, 16 k-points, cell with vacuum, 6 steps): 3.5 min on 16 vCPUs (AMD EPYC).", "Together these used 21 vCPU-hours and 37 s of an H100.", "These runs were for 5 cuts of its faces together."]}}